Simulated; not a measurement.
{"formula": "PdTeO3", "space_group": "P2_1/m", "property": "band gap under pressure", "method": {"name": "r²SCAN+rVV10, from cells of slightly less and more volume with the shape and atoms relaxed, at 0 K", "program": "dft", "known_error": "In our tests of r²SCAN on nine mostly stiff crystals without moments, the gap's dE/d ln V was on average 1.0 eV from the measured one and its dE/dP 7 meV per GPa, though a soft crystal's error per GPa can be many times that."}, "notes": ["Its molecules, chains or layers are only weakly bound to one another, so the modulus, and any slope per GPa, is rough.", "The slopes leave out spin–orbit coupling, which can change them."], "caution": "The crystal's structure or ground state is in some doubt; see the notes after the results.", "values": {"gap_slope_with_pressure_meV_per_GPa": -123, "gap_slope_with_log_volume_eV": 4.9, "least_direct_gap_slope_with_log_volume_eV": 3.9, "hydrostatic_bulk_modulus_GPa": 39.8}, "structure": {"cell": {"a": 3.885, "b": 6.245, "c": 6.396, "beta": 102.86}, "sites": [["Pd", "2a", 0, 0, 0], ["Te", "2e", 0.3561, 0.25, 0.6421], ["O", "2e", 0.2891, 0.25, 0.937], ["O", "4f", 0.3132, 0.5241, 0.2965]], "relaxed_in": "r²SCAN+rVV10", "starting_structure": "a calculated one from the Alexandria database"}, "ground_state": {"method": "r²SCAN+rVV10", "program": "dft", "energy_above_hull_meV_per_atom": 70, "band_gap_eV": 0.77, "band_gap_with_spin_orbit_eV": 0.74, "magnetic_order": "none"}, "notes_on_the_results": {"notes": ["With 2% less and more volume (steps of 0.02 in ln V), and the shape and atoms relaxed, the pressure changes by +0.84 and −0.75 GPa, which is a bulk modulus of 39.8 GPa. Each 1% of volume changes a by 0.41%, b by 0.51% and c by 0.01%, and the angles too.", "The r²SCAN+rVV10 gap changes by −101 meV when squeezed and by +95 meV when stretched, so dE/d ln V is 4.90 eV and dE/dP is −123.2 meV per GPa.", "The least direct gap changes by −80 meV when squeezed and by +76 meV when stretched, so its dE/d ln V is 3.90 eV and its dE/dP is −98.2 meV per GPa.", "The remaining notes are on the crystal's structure and ground state.", "Learned potentials relaxed some other structures of this formula and put them higher, and DFT didn't calculate them, so one may still be lower.", "In our tests on compounds of Rh, Ir, Pd, Pt or Au with oxygen or a halogen, so narrow a gap in r²SCAN+rVV10 was typically 45 to 65% narrower than HSE06's, which may itself be too wide."]}, "run_times": {"this_property": ["r²SCAN+rVV10 relaxation in a fixed cell, 9 runs (10 atoms, 240 k-points): from 9 s (1 step) to 17 s (5 steps) on 16 vCPUs (AMD EPYC), summing to 2.0 min.", "r²SCAN+rVV10 single point with band energies, 3 runs (10 atoms, 144 k-points, bands at 66 k-points): 6 to 7 s each on 16 vCPUs (AMD EPYC), summing to 20 s.", "Together these used 38 vCPU-minutes."]}}